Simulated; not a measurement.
{"film": "amorphous Ga–Zn oxide (Ga:Zn = 2:1)", "defect": "one added F", "series": "Added F atoms in amorphous Ga–Zn oxide (Ga:Zn = 2:1), from site to site", "method": "Plane-wave PAW DFT in our DFT code, at the one k-point (¼, ¼, ¼) and at the film's own fixed lattice. r²SCAN found the structures, with the middle of a smooth cutoff at 330 eV in the searches and then at 540 eV. HSE06, DD-PBE0 and HISS are single points at those structures, at 510 eV. DD-PBE0 has 1/ε∞ = 0.313 of exact exchange, by the film's calculated ε∞, and HISS is a double range-separated hybrid. An even number of electrons was relaxed without spin, and then tested for a lower magnetic state in r²SCAN, but not in the hybrids. \"HSE06, relaxed\" is no single point, but has each structure converged again in HSE06. At each charge DFT relaxed starting structures about the site. Where a first round of those gave a form of the wanted sort, with an even number of electrons, a learned potential proposed more. The lowest form of that sort was taken, which needn't be the lowest in the cell. Where hops were searched, it then settled, step by step, into any lower minimum that it reaches with its charge kept, either over less than 0.2 eV or, if that minimum is no hop away, by a way no higher than its lowest hop. The film wasn't annealed about it. Only the ion F⁻ was searched, between the film's atoms or in the place of an O that it pushes out. The first starts lay within about 3.5 Å of the chosen O, and were followed wherever they relaxed to. A formation energy has the Fermi level at the same method's conduction edge, counts F from ½F₂ at rest, and has Kumagai and Oba's correction for a charge's images. The edges are from a 2×2×2 mesh through Γ. Electrons that spread over more than a quarter of the atoms are the band's, and give no value. Atoms' charges and spins, lengths and harmonic wavenumbers are r²SCAN's, the last with all but the defect's own atoms held. A free energy adds the ideal gases, those atoms' modes and an O₂'s spin states, less the chosen O's three modes for each O of the film that those atoms include or replace, and no other change in the film's vibrations or edges. To see whether the glass itself had relaxed, each of r²SCAN's forms was undone and relaxed, which can miss a gain. A form one hop away wasn't, and may include one. It's the end of a hop that was recorded, and others may end lower. In, Ga and Zn count as bonded to O, F or N within 2.65, 2.35 and 2.5 Å, and to Cl within 0.35 more. Two anions are bonded within 2.1 Å, or 2.3 with Cl. A metal's count of O leaves out an added O₂. Its bond to O is broken or made if it passes that length by 0.15 Å on both sides. Coordinates are in Å from the middle of the defect's anions, or from the O that has most of a lone hole, as are a form's distances to the chosen site and to other forms. The film's change leaves out any atom that is added or taken out, with its bonds.", "film's_making": "The film is modelled by 8 cubic, periodic and stoichiometric cells of 168 atoms, with no surface and no hydrogen of their own. A learned potential cooled each from a melt, at 10 K/ps from 1,900 to 700 K, at no pressure. r²SCAN relaxed the cells to zero pressure, though a cube keeps a shear stress of about 1 GPa, and aged them: it put a vacancy (neutral, and +2) or a proton at each O, or a hydride beside each metal atom, relaxed, undid that and relaxed again, and kept any form that was over 0.04 eV lower with no O–O or metal–metal bond. A wider search can still find lower ones. A sputtered or ALD film isn't made so, and its structure may differ.", "known_errors": "At 30 sites of ten such defects in three compositions, r²SCAN's search was repeated with up to twice the starts and other random shakes. Of their 55 forms, 51 kept their energy within 0.05 eV. The other four differed by 0.3 to 0.5 eV (20 to 35% of r²SCAN's mean gap), two each way, so a search can miss a lower form. In cells four times as large, relaxed again in r²SCAN at the lower cutoff and with no new search, 55 formation energies moved by 0.13 eV, and 39 levels by 0.12 (root mean squares; both about 9% of that gap). Those of charged added O, of two holes and of two trapped electrons moved by up to 0.5. At the same structures, 16 r²SCAN levels differed in VASP by 0.04 eV, and 47 formation energies by 0.08 (root mean squares; 3 and 6% of that gap).", "lab_check": "No energy or level of this defect in an amorphous film was compared with a measurement, so those and their trends with composition are unchecked. In crystals, the enthalpies of making ZnF₂ and GaF₃ from their metals' oxides and F₂, with O₂ given off, were compared with measured ones, at 298 K and with r²SCAN's harmonic modes. HSE06's were 2.5% off (0.05 eV for each F; a root mean square), within our bar of 0.2 eV, r²SCAN's and DD-PBE0's 3%, and HISS's 6%. HSE06's gap of amorphous InGaZnO₄ is 21% under measured ones, and DD-PBE0's and HISS's are 8 to 9% over.", "cell": {"atoms": "Ga48 Zn24 O96", "side_Å": 12.77, "film's_density_g/cm³": 5.08}, "site": "cell 2, site 156, an O that was chosen at random, apart from its cell's others", "cell's_gap_eV": {"r²SCAN": 1.55, "HSE06": 2.74, "DD-PBE0": 4.08, "HISS": 3.7, "HSE06, relaxed": 2.79}, "calculated_static_permittivity_in_the_correction": 10.4, "charges": [{"charge": "−1", "starting_structures": "45", "it_is": "a fluoride ion", "its_anions": [{"atom": "F", "its_metals_(and_how_many_O_each_has)": "Zn at 1.97 Å (3 O), Ga at 2.09 Å (4 O)", "Bader_charge_e": -0.81}], "from_the_chosen_site_Å": 4.49, "film's_change": {"furthest_move": "O by 1.68 Å", "move_over_0.5_Å": "5 O, 2 Zn and 1 Ga", "bonds_broken": "2 Ga–O and 3 Zn–O", "bonds_made": "3 Ga–O and 3 Zn–O"}, "atoms_within_3.5_Å_xyz": "F 0.00 0.00 0.00; Zn 0.80 0.03 -1.80; Ga -1.87 -0.88 0.34; Ga -0.22 1.08 2.09; O -1.33 -0.38 2.02; O -2.42 0.49 -0.78; O 2.38 0.84 -0.96; O 1.64 0.90 2.02; O 0.84 -1.85 -1.91; Ga 2.71 0.08 0.70; O -1.11 -2.59 0.66; O -1.24 2.45 1.31; O 1.38 -1.94 2.05; Zn 0.26 -3.23 -0.71; Ga -2.52 2.26 -0.11; Ga -0.43 -2.45 2.44; O 0.01 0.72 -3.41", "its_own_atoms'_wavenumbers_cm⁻¹": [436, 254, 170], "formation_energy_eV": {"r²SCAN": -3.55, "HSE06": -3.53, "DD-PBE0": -4.11, "HISS": -3.98, "HSE06, relaxed": -3.56}, "of_which_the_images'_correction_in_r²SCAN_eV": 0.08, "to_add_for_a_free_energy_eV": {"against": "1 bar of F₂"}}], "notes": ["At charge −1, this is the form into which it settled while its hops were searched, 0.07 eV under the first search's lowest in r²SCAN.", "At charge −1, the film doesn't go back once the defect is undone, but in r²SCAN stays 0.13 eV over where it began."], "note_on_the_runs": "A run of rough relaxations has up to four, with the time of all and the steps of the longest.", "run_times": ["rough r²SCAN relaxations of a search, in our DFT code, 16 runs (168 to 169 atoms): 57 to 1,447 s each on 4 vCPUs (AMD EPYC, AMD EPYC 9755, Intel Xeon).", "relaxations with a learned potential, and not DFT (169 atoms): 5 s on one shared H100.", "r²SCAN relaxation and single point, in our DFT code, 5 runs (168 to 169 atoms): 152 to 214 s each on 8 vCPUs (AMD EPYC).", "single points in HSE06, DD-PBE0, HISS, with the search for lower states, in our DFT code, 2 runs (169 atoms): 38 to 51 s each on one H100.", "HSE06 relaxation and single point, in our DFT code, 2 runs (169 atoms): 22 to 26 s each on one H100.", "r²SCAN force constants by finite differences, in our DFT code, 3 runs (168 to 169 atoms): 153 to 546 s each on 8 vCPUs (AMD EPYC, Intel Xeon).", "the molecule F₂ in each method, with its modes, in our DFT code (2 atoms): 292 s on 8 vCPUs (AMD EPYC).", "single points in HSE06, DD-PBE0, HISS, with the search for lower states, in our DFT code (168 atoms): 1,977 s on 16 vCPUs (Intel Xeon).", "HSE06 relaxation and single point, in our DFT code (168 atoms): 327 s on 16 vCPUs (AMD EPYC).", "single points in r²SCAN, HSE06, DD-PBE0, HISS, with the search for lower states, in our DFT code (168 atoms): 2,506 s on 32 vCPUs (AMD EPYC).", "single points in HSE06, with the search for lower states, in our DFT code (168 atoms): 42 s on one H100."]}